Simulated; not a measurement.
{"material": "WSe₂ on ZrSe₃", "family": "stacked monolayers of unlike semiconductors", "design": {"first": "ZrSe3", "second": "WSe2"}, "what": "The band offsets of one monolayer on another. The barrier for an electron is the second sheet's conduction edge less the first's, and for a hole the first's valence edge less the second's. Where a sheet's two faces are of different elements, the one named last faces the other sheet. A polar sheet's free structure may be given either way up. No sheet's stability was tested. Structures are Cartesian, in Å.", "method": "Each free sheet is relaxed in r²SCAN+rVV10 within its structure type, after a rough relaxation in PBEsol. Its band edges against the vacuum are HSE06's, with r²SCAN's shift by spin–orbit coupling. A slightly strained common cell, relaxed in r²SCAN+rVV10, adds the dipole that joining makes. It stands for a twisted or incommensurate stack, on which the spacing and binding depend. The sheets' mixing of states and screening of each other are left out, as are excitons, and an alloy is one ordered cell. All is in VASP, without spin polarisation.", "check_against_measurements": {"summary": "No barrier for electrons was scored against a measurement in this family. Five between dichalcogenides of Mo, W or Pt were missed by 0.07 eV on average (Baranowski 2017, Li 2021, Catanzaro 2023, Zhao 2024, Zhang 2025). The one that was found for another sheet, from MoS₂ into BN, is converted from two measurements for holes that disagree (Xing 2020, Huberich 2026), and the calculation is 1.3 eV under their mean. The barrier for holes failed its check, mostly through doubtful measurements that it missed by up to 2.8 eV, as from WSe₂ into SnS₂ (Zribi 2019). It was 0.4 to 0.5 eV too small into BN from three dichalcogenides (Ulstrup 2019, Sushko 2020, Magorrian 2022), and 0.4 too large from MoSe₂ into PbI₂ (Xiao 2020). From WS₂ into GaS it is 0.97 eV, against 0.58 for stoichiometric GaS and 0.92 for a sulphur-poor film (Lu 2021). The least change below is a guess from those misses. No binding energy was checked.", "properties": {"barrier for electrons": {"bar": "unchecked", "least_change_taken_as_resolved": "0.6 eV"}}, "failed": {"barrier for holes": "an error in a change of 1.12 eV, against a bar of 0.35 and 1.07 for predicting no change, mostly through three doubtful measurements among nine"}}, "caution": "Some of these results are doubtful; see the notes after them.", "first": {"name": "ZrSe3", "formula": "ZrSe3", "structure_type": "chains of trigonal prisms, like ZrSe₃", "edges_against_the_facing_vacuum_eV": {"r2SCAN": {"valence": -5.631, "conduction": -4.781}, "HSE06": {"valence": -5.872, "conduction": -4.564}, "HSE06_with_spin_orbit_shift": {"valence": -5.779, "conduction": -4.558}}, "edges_in_this_cell's_zone": ["Γ", "0.58 Å⁻¹ from Γ"], "gap_eV": 1.222, "least_direct_gap_eV": 1.316, "vacuum_rise_from_far_to_facing_side_eV": 0.0, "before_relaxing": {"symbols": ["Zr", "Se", "Se", "Se", "Zr", "Se", "Se", "Se"], "cell": [[3.77, 0.0, 0.0], [0.0, 5.41, 0.0], [0.0, 0.0, 20.20238]], "positions": [[2.8275, 0.740069, 8.630233], [0.9425, 1.890623, 7.0], [2.8275, 3.430398, 9.604625], [0.9425, 4.950692, 7.056215], [0.9425, 3.436459, 11.572147], [0.9425, 0.74613, 10.597755], [2.8275, 2.285904, 13.20238], [2.8275, 4.635835, 13.146165]]}, "relaxed": {"symbols": ["Zr", "Se", "Se", "Se", "Zr", "Se", "Se", "Se"], "cell": [[3.763781, 0.0, 0.0], [0.0, 5.453173, 0.0], [0.0, 0.0, 20.240007]], "positions": [[2.822836, 0.739144, 8.64573], [0.940945, 1.901928, 7.0], [2.822836, 3.465939, 9.609542], [0.940945, 5.005818, 7.026639], [0.940945, 3.470714, 11.594277], [0.940945, 0.743919, 10.630465], [2.822836, 2.307929, 13.240007], [2.822836, 4.657212, 13.213368]]}}, "second": {"name": "WSe2", "formula": "WSe2", "structure_type": "trigonal prisms, like MoS₂", "edges_against_the_facing_vacuum_eV": {"r2SCAN": {"valence": -5.308, "conduction": -3.622}, "HSE06": {"valence": -5.493, "conduction": -3.472}, "HSE06_with_spin_orbit_shift": {"valence": -5.248, "conduction": -3.527}}, "edges_in_this_cell's_zone": ["K", "K"], "gap_eV": 1.72, "least_direct_gap_eV": 1.72, "vacuum_rise_from_far_to_facing_side_eV": -0.0, "before_relaxing": {"symbols": ["Se", "W", "Se"], "cell": [[3.3667, 0.0, 0.0], [-1.68335, 2.915648, 0.0], [0.0, 0.0, 17.362545]], "positions": [[-0.0, 1.943765, 7.0], [0.0, 0.0, 8.681272], [-0.0, 1.943765, 10.362545]]}, "relaxed": {"symbols": ["Se", "W", "Se"], "cell": [[3.304491, 0.0, 0.0], [-1.652245, 2.861773, 0.0], [0.0, 0.0, 17.333978]], "positions": [[-0.0, 1.907849, 7.0], [-0.0, 0.0, 8.666989], [-0.0, 1.907849, 10.333978]]}}, "alignment": "type II, with electrons in ZrSe₃ and holes in WSe₂, 0.69 eV apart", "barriers_from_first_into_second_eV": {"electron": 1.033, "hole": -0.534}, "stack": {"principal_strains": [[0.0165, -0.0256], [0.0277, -0.0157]], "spacing_A": 3.534, "rigid_binding_meV_per_A2": 17.17, "rise_of_second_sheet_by_the_dipole_eV": 0.003, "before_relaxing": {"symbols": ["Zr", "Se", "Se", "Se", "Zr", "Se", "Se", "Se", "Zr", "Se", "Se", "Se", "Zr", "Se", "Se", "Se", "Zr", "Se", "Se", "Se", "Zr", "Se", "Se", "Se", "Zr", "Se", "Se", "Se", "Zr", "Se", "Se", "Se", "Zr", "Se", "Se", "Se", "Zr", "Se", "Se", "Se", "Zr", "Se", "Se", "Se", "Zr", "Se", "Se", "Se", "Zr", "Se", "Se", "Se", "Zr", "Se", "Se", "Se", "Zr", "Se", "Se", "Se", "Zr", "Se", "Se", "Se", "Se", "W", "Se", "Se", "W", "Se", "Se", "W", "Se", "Se", "W", "Se", "Se", "W", "Se", "Se", "W", "Se", "Se", "W", "Se", "Se", "W", "Se", "Se", "W", "Se", "Se", "W", "Se", "Se", "W", "Se", "Se", "W", "Se", "Se", "W", "Se", "Se", "W", "Se", "Se", "W", "Se", "Se", "W", "Se", "Se", "W", "Se"], "cell": [[11.727532, 0.0, 0.0], [4.976422, 13.867241, 0.0], [0.0, 0.0, 26.849985]], "positions": [[9.995538, 9.298775, 8.64573], [11.735285, 10.662566, 7.0], [12.616595, 8.432006, 9.609542], [14.718815, 9.675929, 7.026639], [13.243238, 10.163894, 11.594277], [10.622181, 11.030663, 10.630465], [11.50349, 8.800104, 13.240007], [13.761674, 8.053335, 13.213368], [3.509719, 7.56537, 8.64573], [5.249466, 8.929161, 7.0], [6.130776, 6.698601, 9.609542], [8.232996, 7.942524, 7.026639], [6.757419, 8.430489, 11.594277], [4.136362, 9.297258, 10.630465], [5.017671, 7.066699, 13.240007], [7.275855, 6.31993, 13.213368], [8.751433, 5.831965, 8.64573], [10.49118, 7.195755, 7.0], [11.37249, 4.965196, 9.609542], [13.474709, 6.209119, 7.026639], [11.999132, 6.697084, 11.594277], [9.378075, 7.563853, 10.630465], [10.259384, 5.333294, 13.240007], [12.517568, 4.586525, 13.213368], [2.265614, 4.09856, 8.64573], [4.005361, 5.46235, 7.0], [4.886671, 3.231791, 9.609542], [6.98889, 4.475714, 7.026639], [5.513314, 4.963679, 11.594277], [2.892256, 5.830448, 10.630465], [3.773565, 3.599889, 13.240007], [6.031749, 2.85312, 13.213368], [7.507327, 2.365155, 8.64573], [9.247074, 3.728945, 7.0], [10.128384, 1.498386, 9.609542], [12.230604, 2.742309, 7.026639], [10.755027, 3.230274, 11.594277], [8.13397, 4.097043, 10.630465], [9.015279, 1.866484, 13.240007], [11.273463, 1.119715, 13.213368], [1.021508, 0.63175, 8.64573], [2.761255, 1.99554, 7.0], [8.618987, 13.632222, 9.609542], [5.744785, 1.008904, 7.026639], [4.269208, 1.496869, 11.594277], [1.648151, 2.363638, 10.630465], [2.52946, 0.133079, 13.240007], [9.764066, 13.253551, 13.213368], [11.239643, 12.765585, 8.64573], [8.002969, 0.262135, 7.0], [13.860701, 11.898817, 9.609542], [15.96292, 13.142739, 7.026639], [14.487343, 13.630704, 11.594277], [6.889864, 0.630233, 10.630465], [12.747595, 12.266914, 13.240007], [15.005779, 11.520146, 13.213368], [4.753825, 11.03218, 8.64573], [6.493572, 12.395971, 7.0], [7.374882, 10.165412, 9.609542], [9.477101, 11.409334, 7.026639], [8.001524, 11.897299, 11.594277], [5.380467, 12.764068, 10.630465], [6.261776, 10.533509, 13.240007], [8.51996, 9.78674, 13.213368], [11.591977, 5.336226, 19.849985], [13.396792, 5.88004, 18.182996], [11.591977, 5.336226, 16.516007], [9.334075, 2.889066, 19.849985], [11.13889, 3.43288, 18.182996], [9.334075, 2.889066, 16.516007], [7.076173, 0.441906, 19.849985], [8.880989, 0.98572, 18.182996], [7.076173, 0.441906, 16.516007], [12.951237, 11.046267, 19.849985], [14.756052, 11.59008, 18.182996], [12.951237, 11.046267, 16.516007], [10.693335, 8.599107, 19.849985], [12.49815, 9.14292, 18.182996], [10.693335, 8.599107, 16.516007], [8.435433, 6.151946, 19.849985], [10.240249, 6.69576, 18.182996], [8.435433, 6.151946, 16.516007], [6.177532, 3.704786, 19.849985], [7.982347, 4.2486, 18.182996], [6.177532, 3.704786, 16.516007], [3.91963, 1.257626, 19.849985], [5.724445, 1.80144, 18.182996], [3.91963, 1.257626, 16.516007], [9.794694, 11.861987, 19.849985], [11.599509, 12.4058, 18.182996], [9.794694, 11.861987, 16.516007], [7.536792, 9.414827, 19.849985], [9.341607, 9.95864, 18.182996], [7.536792, 9.414827, 16.516007], [5.27889, 6.967667, 19.849985], [7.083705, 7.51148, 18.182996], [5.27889, 6.967667, 16.516007], [3.020988, 4.520506, 19.849985], [4.825804, 5.06432, 18.182996], [3.020988, 4.520506, 16.516007], [12.490619, 2.073346, 19.849985], [2.567902, 2.61716, 18.182996], [12.490619, 2.073346, 16.516007], [15.209139, 13.493427, 19.849985], [0.31, 0.17, 18.182996], [15.209139, 13.493427, 16.516007], [6.63815, 12.677707, 19.849985], [8.442965, 13.221521, 18.182996], [6.63815, 12.677707, 16.516007], [4.380248, 10.230547, 19.849985], [6.185064, 10.77436, 18.182996], [4.380248, 10.230547, 16.516007], [13.849879, 7.783387, 19.849985], [3.927162, 8.3272, 18.182996], [13.849879, 7.783387, 16.516007]]}, "relaxed": {"symbols": ["Zr", "Se", "Se", "Se", "Zr", "Se", "Se", "Se", "Zr", "Se", "Se", "Se", "Zr", "Se", "Se", "Se", "Zr", "Se", "Se", "Se", "Zr", "Se", "Se", "Se", "Zr", "Se", "Se", "Se", "Zr", "Se", "Se", "Se", "Zr", "Se", "Se", "Se", "Zr", "Se", "Se", "Se", "Zr", "Se", "Se", "Se", "Zr", "Se", "Se", "Se", "Zr", "Se", "Se", "Se", "Zr", "Se", "Se", "Se", "Zr", "Se", "Se", "Se", "Zr", "Se", "Se", "Se", "Se", "W", "Se", "Se", "W", "Se", "Se", "W", "Se", "Se", "W", "Se", "Se", "W", "Se", "Se", "W", "Se", "Se", "W", "Se", "Se", "W", "Se", "Se", "W", "Se", "Se", "W", "Se", "Se", "W", "Se", "Se", "W", "Se", "Se", "W", "Se", "Se", "W", "Se", "Se", "W", "Se", "Se", "W", "Se", "Se", "W", "Se"], "cell": [[11.727532, 0.0, 0.0], [4.976422, 13.867241, 0.0], [0.0, 0.0, 27.116866]], "positions": [[9.995165, 9.298424, 8.662896], [11.717888, 10.64223, 7.000089], [12.616336, 8.432172, 9.593668], [14.741183, 9.692655, 7.019078], [13.243966, 10.171065, 11.594967], [10.620465, 11.031899, 10.666888], [11.528362, 8.827336, 13.254221], [13.748445, 8.038275, 13.213116], [3.50931, 7.564808, 8.662419], [5.232418, 8.908889, 7.000401], [6.133572, 6.699161, 9.595129], [8.255156, 7.959189, 7.01949], [6.759283, 8.434568, 11.600297], [4.136668, 9.299497, 10.665789], [5.018554, 7.092684, 13.227678], [7.238493, 6.304285, 13.253676], [8.750866, 5.831286, 8.662895], [10.473856, 7.17542, 7.000615], [11.372434, 4.963784, 9.597443], [13.496797, 6.225723, 7.019317], [11.997936, 6.699289, 11.5985], [9.376708, 7.563707, 10.668008], [10.275624, 5.353559, 13.267916], [12.495316, 4.569211, 13.247053], [2.264371, 4.0973, 8.662556], [3.987968, 5.441949, 7.00039], [4.8866, 3.231576, 9.592757], [7.01129, 4.492333, 7.019212], [5.514107, 4.961828, 11.59589], [2.890553, 5.828599, 10.66554], [3.796609, 3.615609, 13.264928], [6.013571, 2.823837, 13.228994], [7.506666, 2.364431, 8.66269], [9.229935, 3.708553, 7.000494], [10.129632, 1.499318, 9.597026], [12.252594, 2.758626, 7.019043], [10.753952, 3.22918, 11.604468], [8.133535, 4.096811, 10.667745], [9.024828, 1.878445, 13.255071], [11.247487, 1.100874, 13.251289], [1.020643, 0.630846, 8.663411], [2.743816, 1.974945, 7.000481], [8.619385, 13.630426, 9.595083], [5.76703, 1.02558, 7.018907], [4.267887, 1.49746, 11.596254], [1.645673, 2.362936, 10.667855], [2.545578, 0.159457, 13.264727], [9.742372, 13.245132, 13.246945], [11.239126, 12.764982, 8.662053], [7.985828, 0.241998, 7.0], [13.862701, 11.900368, 9.593172], [15.985176, 13.159563, 7.01906], [14.489522, 13.630456, 11.599995], [6.889481, 0.628792, 10.664923], [12.761769, 12.296386, 13.258937], [14.977694, 11.504287, 13.256806], [4.753867, 11.032201, 8.662454], [6.47641, 12.37595, 7.000038], [7.375066, 10.16783, 9.59756], [9.499127, 11.42583, 7.018954], [8.001178, 11.902486, 11.604064], [5.38002, 12.763634, 10.66852], [6.284756, 10.553354, 13.276788], [8.506306, 9.773899, 13.238607], [11.588877, 5.327918, 20.113705], [13.404389, 5.887785, 18.457912], [11.590472, 5.3382, 16.797112], [9.332798, 2.880354, 20.10285], [11.149845, 3.438685, 18.445973], [9.334228, 2.892287, 16.784927], [7.072859, 0.43538, 20.096543], [8.886454, 0.99285, 18.43536], [7.072505, 0.439499, 16.770285], [12.947755, 11.045222, 20.100042], [14.76375, 11.594654, 18.438101], [12.948073, 11.030551, 16.781108], [10.687588, 8.59854, 20.113371], [12.502945, 9.146973, 18.450901], [10.684576, 8.589455, 16.795339], [8.431935, 6.14548, 20.116866], [10.246326, 6.702533, 18.458228], [8.437197, 6.151023, 16.793461], [6.176238, 3.696697, 20.106633], [7.992368, 4.258377, 18.448981], [6.175287, 3.711128, 16.789238], [3.917484, 1.251895, 20.095223], [5.733193, 1.808533, 18.437394], [3.918313, 1.258903, 16.77355], [9.792158, 11.863741, 20.098028], [11.607038, 12.411821, 18.434406], [9.791078, 11.849594, 16.775095], [7.531165, 9.416102, 20.109661], [9.346353, 9.965698, 18.448321], [7.530794, 9.404161, 16.790593], [5.274722, 6.964699, 20.113284], [7.093592, 7.517121, 18.456148], [5.279114, 6.961641, 16.801304], [3.017449, 4.51209, 20.112867], [4.83112, 5.071815, 18.454404], [3.015704, 4.527222, 16.790477], [0.762647, 2.063474, 20.099153], [2.576519, 2.627017, 18.440448], [0.763746, 2.074106, 16.776557], [15.205648, 13.49012, 20.094014], [0.317503, 0.176463, 18.432862], [15.202475, 13.487774, 16.771818], [6.635134, 12.676223, 20.094978], [8.450487, 13.228055, 18.432258], [6.633076, 12.668317, 16.773207], [4.375988, 10.230309, 20.105354], [6.189162, 10.780351, 18.442221], [4.376393, 10.21958, 16.779821], [13.847315, 7.7822, 20.114164], [3.934742, 8.335234, 18.45136], [13.845602, 7.774846, 16.79744]]}}, "notes_on_the_results": {"warnings": ["One barrier is too near zero for this method to settle the type of alignment."]}, "run_times": ["r²SCAN+rVV10 relaxation of a free sheet in VASP, on 9×6 k-points (8 atoms): 1,345 s on 16 vCPUs (Intel Xeon).", "r²SCAN and HSE06 bands of a free sheet in VASP, on 12×10 k-points (8 atoms): 1,225 s on 60 vCPUs (Intel Xeon).", "r²SCAN bands of a free sheet with spin–orbit coupling in VASP, on 12×10 k-points (8 atoms): 183 s on 60 vCPUs (Intel Xeon).", "r²SCAN+rVV10 relaxation of a free sheet in VASP, on 10×10 k-points (3 atoms): 314 s on 16 vCPUs (Intel Xeon).", "r²SCAN and HSE06 bands of a free sheet in VASP, on 18×18 k-points (3 atoms): 209 s on 16 vCPUs (Intel Xeon).", "r²SCAN bands of a free sheet with spin–orbit coupling in VASP, on 36×36 k-points (3 atoms): 575 s on 16 vCPUs (AMD EPYC).", "r²SCAN+rVV10 search for the stack's spacing in VASP, on 2×2 k-points (115 atoms): 2,770 s on 60 vCPUs (AMD EPYC).", "r²SCAN+rVV10 relaxation of the stack in VASP, on 2×2 k-points (115 atoms): 4,051 s on 60 vCPUs (AMD EPYC).", "r²SCAN+rVV10 energy and dipole of the stack in VASP, on 2×2 k-points (115 atoms): 1,081 s on 60 vCPUs (AMD EPYC).", "r²SCAN+rVV10 energy and dipole of the stack's lower sheet in VASP, on 2×2 k-points (64 atoms): 1,708 s on 60 vCPUs (AMD EPYC).", "r²SCAN+rVV10 energy and dipole of the stack's upper sheet in VASP, on 2×2 k-points (51 atoms): 697 s on 60 vCPUs (AMD EPYC)."]}